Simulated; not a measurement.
{"formula": "Ca2Te2O7", "space_group": "Cm", "property": "lattice thermal conductivity", "of": {"temperature_K": 300}, "method": {"name": "harmonic phonons by finite displacements in r²SCAN", "program": "Our DFT code for the forces and phonopy 4.13 for the interpolation, with our own scripts for the force constants and sums", "known_error": "In our tests of r²SCAN, 11 of 136 crystals with a measured structure had an imaginary mode, and in 7 crystals whose lowest mode was at 20i to 73i cm⁻¹, VASP's lay within 9 cm⁻¹ of it."}, "notes": ["Wavevectors q are in the reciprocal axes of the conventional cell.", "The values leave out spin–orbit coupling.", "The remaining notes are on the crystal's structure and ground state.", "The gap in r²SCAN is typically 20 to 30% too narrow, by our tests."], "caution": "The crystal's structure or ground state is in some doubt; see the notes after the results.", "structure": {"cell": {"a": 7.392, "b": 8.437, "c": 5.11, "beta": 90.26}, "sites": [["Ca", "4b", 0, 0.2255, 0], ["Te", "2a", 0.2151, 0, 0.5255], ["Te", "2a", 0.7038, 0, 0.4677], ["O", "2a", 0.0991, 0, 0.2062], ["O", "2a", 0.4375, 0, 0.3232], ["O", "2a", 0.9701, 0, 0.6762], ["O", "4b", 0.2436, 0.3367, 0.2315], ["O", "4b", 0.2705, 0.1761, 0.7262]], "relaxed_in": "r²SCAN", "starting_structure": "a calculated one from the Alexandria database"}, "values": {"conductivity_W_per_m_K": null}, "ground_state": {"method": "r²SCAN", "program": "our DFT code", "energy_above_hull_meV_per_atom": 64, "magnetic_order": "none"}, "notes_on_the_results": {"notes": ["No conductivity was calculated, since the Boltzmann equation needs every phonon to be real.", "There are imaginary modes at 1 of the 8 wavevectors that were calculated. The lowest calculated mode is 23i cm⁻¹ at q = (1/4, 0, −1/4). It has 44% of its kinetic energy on Te, 32% on O and 25% on Ca, and moves the atoms mostly along b. O moves furthest. So the crystal would probably distort at 0 K, unless zero-point motion prevents it. Heat can make such a structure stable, which harmonic phonons can't show.", "The remaining notes are on the crystal's structure and ground state.", "The crystal's relaxation moved far from the starting structure."]}, "run_times": {"this_property": ["Our DFT code, r²SCAN single point, 41 runs (11 atoms): from 17 s (128 k-points) to 26 s (96 k-points) on 4 vCPUs (AMD EPYC), summing to 13 min.", "Our DFT code, r²SCAN single point, 159 runs: from 7 s (22 atoms, 64 k-points) to 76 s (55 atoms, 27 k-points) on 16 vCPUs, summing to 46 min.", "Our DFT code, r²SCAN DFPT permittivity and Born charges with their ground state (11 atoms, 54 k-points, further k-points of its own for the field's response): 14 s on 16 vCPUs (AMD EPYC).", "phonopy, phonon spectrum and thermal properties from given force constants (11 atoms): 4 s on 4 vCPUs (AMD EPYC).", "phonopy, phonon density of states from given force constants (11 atoms): 2 s on 4 vCPUs (AMD EPYC).", "Together these used 13 vCPU-hours."]}}